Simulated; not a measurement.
{"formula": "Sr3NiOs2O9", "space_group": "P-3m1", "property": "altermagnetism and spin splitting", "method": {"name": "r²SCAN+U (U = 2.4 eV on Ni)", "program": "dft", "known_error": "Its classing of a given order agreed with a second analysis for all 137 antiferromagnets in our tests, so it is as sure as the calculated order and structure."}, "notes": ["In the calculated order, spins are opposed in all of the Os–Os pairs at 3.95 Å and in none of the Ni–Ni pairs at 5.58 Å. The real crystal's pattern can be another.", "The values leave out spin–orbit coupling.", "The remaining notes are on the crystal's structure and ground state.", "With spin–orbit coupling a gap in r²SCAN+U is usually too narrow, so it needn't be nearer the real one than the gap without.", "The magnetic orders were compared without spin–orbit coupling, which is strong on Os, and can change which is lowest.", "r²SCAN+U can choose the wrong magnetic order, or give one to a crystal that really has none."], "caution": "The crystal's structure or ground state is in some doubt; see the notes after the results.", "structure": {"cell": {"a": 5.576, "c": 6.844}, "sites": [["Sr", "1a", 0, 0, 0], ["Sr", "2d", "1/3", "2/3", 0.348], ["Ni", "1b", 0, 0, 0.5], ["Os", "2d", "1/3", "2/3", 0.8331], ["O", "3e", 0.5, 0, 0], ["O", "6i", 0.1708, 0.8292, 0.6729]], "relaxed_in": "r²SCAN+U (U = 2.4 eV on Ni)", "starting_structure": "a calculated one from the Alexandria database"}, "values": {"is_altermagnet": false, "largest_spin_moment_within_a_sphere_μB": 1.73}, "ground_state": {"method": "r²SCAN+U", "program": "dft", "energy_above_hull_meV_per_atom": 0, "magnetic_order": "antiferromagnetic"}, "notes_on_the_results": {"notes": ["It isn't an altermagnet, since a translation takes one spin's atoms to the other's, which makes the two spins' bands the same at every k-point. None of the orders that were searched is one.", "The remaining notes are on the crystal's structure and ground state.", "The ground state's band edges weren't searched for again with spin–orbit coupling, so its gap with that may be too wide.", "The crystal has moments on Os, which has no U, and in our tests on such compounds the gap in r²SCAN+U was typically a third of HSE06's."]}}